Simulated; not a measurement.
{"formula": "PbCuScS3", "space_group": "Cmcm", "property": "relaxed structure and formation energy", "method": {"name": "r²SCAN", "program": "dft", "known_error": "On compounds other than oxides and halides in our tests, it missed measured formation enthalpies by 0.06 eV per atom and volumes by 1.6% on average. Its competing phases and elements may have used any of our builds. Put on one zero, their energies agreed within 0.13 meV per atom in nine of ten, but about one magnetic run in fifty ended in another state."}, "notes": ["A learned potential took the relaxation's first steps, and DFT finished it. No distortion of lower symmetry was looked for, except any that an order of spins or orbitals brings, so the crystal may be unstable against one.", "The values with spin–orbit coupling rest on a further run, with no atom moved. All the others leave it out. In our tests on four compounds of Pb, formation energies lay 0.12 eV per atom below measured enthalpies on average without the coupling, and 0.03 below with it.", "The hull is built from a list of measured and predicted phases of these elements, in the same method. Most of those were relaxed by a learned potential and then loosely by DFT, which in a few left the potential's cell as it was.", "In our tests the cohesive energies of 22 transition metals missed by 0.4 eV per atom on average, and a compound carries its elements' errors in proportion.", "Without spin–orbit coupling, which lowers free atoms of Tl, Pb, Bi and Po, the cohesive energy is too high.", "A label such as S1 counts that element's sites, in the structure's order.", "r²SCAN puts Cu's and Ag's filled d levels too high, so such a compound's gap is typically 0.6 to 1.1 eV too narrow, and can close.", "With spin–orbit coupling a gap in r²SCAN is usually too narrow, so it needn't be nearer the real one than the gap without."], "values": {"formation_energy_eV_per_atom": -1.218, "energy_above_hull_meV_per_atom": 0, "cohesive_energy_eV_per_atom": 4.49, "band_gap_eV": 1.36, "gap_is_direct": false, "least_direct_gap_eV": 1.59, "density_g_per_cm3": 5.71, "volume_Å3_per_atom": 19.97, "magnetic_order": "none", "formation_energy_with_spin_orbit_eV_per_atom": -1.173, "band_gap_with_spin_orbit_eV": 1.1, "least_direct_gap_with_spin_orbit_eV": 1.56, "dimensions_of_bonding": 3, "is_polar": false, "nearest_neighbours_Å": {"Cu–S": 2.28, "Sc–S": 2.61, "Pb–S": 2.98}, "neighbours": {"Pb": "8 S (2 at 2.98, 4 at 3.07 and 2 at 3.36 Å) and 2 Cu at 3.40 Å", "Cu": "4 S (2 at 2.28 and 2 at 2.33 Å), 4 Sc at 3.12 Å and 2 Pb at 3.40 Å [CuS₄ tetrahedron]", "Sc": "6 S (2 at 2.61 and 4 at 2.62 Å) and 4 Cu at 3.12 Å [ScS₆ octahedron, angles 87 to 93°]", "S1": "2 Cu at 2.33 Å (109° apart), 2 Sc at 2.61 Å and 2 Pb at 2.98 Å", "S2": "1 Cu at 2.28 Å, 2 Sc at 2.62 Å and 3 Pb (2 at 3.07 and 1 at 3.36 Å)"}, "shortest_distances_of_other_pairs_Å": {"Pb–Pb": 3.8, "Cu–Cu": 3.8, "Sc–Sc": 3.8}, "lowest_mixture_of_other_formulas": [{"formula": "CuScS2", "space_group": "P3m1", "share_of_atoms": 0.667, "formation_energy_eV_per_atom": -1.493, "structure_is_from": "the Materials Project"}, {"formula": "PbS", "space_group": "Fm-3m", "share_of_atoms": 0.333, "formation_energy_eV_per_atom": -0.666, "structure_is_from": "the Materials Project"}], "energy_above_that_mixture_meV_per_atom": -1}, "structure": {"cell": {"a": 3.802, "b": 12.921, "c": 9.754}, "sites": [["Pb", "4c", 0, 0.25, 0.25], ["Cu", "4c", 0, 0.5322, 0.25], ["Sc", "4a", 0, 0, 0], ["S", "4c", 0, 0.9276, 0.25], ["S", "8f", 0, 0.3674, 0.5572]], "relaxed_in": "r²SCAN", "before_relaxation": {"source": "a calculated one, made by putting other elements into a structure from the Materials Project or the Crystallography Open Database and relaxing it with the learned potential PET-OMat", "space_group": "Cmcm", "cell": {"a": 3.802, "b": 12.978, "c": 9.79}, "sites": [["Pb", "4c", 0, 0.2481, 0.25], ["Cu", "4c", 0, 0.5336, 0.25], ["Sc", "4a", 0, 0, 0], ["S", "4c", 0, 0.9278, 0.25], ["S", "8f", 0, 0.3668, 0.5551]]}}, "notes_on_the_results": {"notes": ["Through its 8 S, Pb shares faces with 2 Pb, edges with 4 Pb, 3 Cu and 6 Sc, and corners with 4 Cu and 4 Sc. Through its 4 S, Cu shares edges with 3 Pb and 4 Sc, and corners with 4 Pb and 2 Cu (Cu–S–Cu 109°). Through its 6 S, Sc shares edges with 6 Pb, 4 Cu and 2 Sc, and corners with 4 Pb and 2 Sc (Sc–S–Sc 138°).", "The formation energy is relative to fcc Pb, fcc Cu, hcp Sc (ferromagnetic in r²SCAN, unlike the real metal; the moments lower that metal by about 40 meV per Sc atom) and orthorhombic S₈.", "Another structure of this formula, one built by analogy with a form of PbYCuS₃, in space group Pnma, is level with the crystal, and has nearly the same volume.", "No moments survive from a start with parallel spins.", "The band gap is indirect, from the zone-boundary point k = (0, 1, 0) to a point near k = (0.4, 1, 0). The least direct gap lies at the zone-boundary point k = (0, 1, 0). Here k is in the reciprocal axes of the conventional cell."]}, "run_times": {"relaxation_and_ground_state": ["r²SCAN single point, 2 runs (12 atoms): 8 s (24 k-points) and 23 s (48 k-points, spin-polarised) on 4 vCPUs (Intel Xeon).", "r²SCAN relaxation (12 atoms, 48 k-points, 6 steps): 13 s on 4 vCPUs (Intel Xeon).", "r²SCAN relaxation (12 atoms, 160 k-points, 2 steps): 8 s on 16 vCPUs (AMD EPYC).", "r²SCAN single point with band energies (12 atoms, 48 k-points, bands at 83 k-points): 7 s on 16 vCPUs (AMD EPYC).", "r²SCAN single point with band energies (12 atoms, 48 k-points, bands at 19 k-points): 14 s on 4 vCPUs (Intel Xeon).", "r²SCAN+SOC single point with band energies, 2 runs (12 atoms, 24 k-points): 7 s (bands at 11 k-points) and 9 s (with a search for the band edges over many further k-points) on 16 vCPUs (AMD EPYC).", "Together these used 12 vCPU-minutes."]}}